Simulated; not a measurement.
{"formula": "CrNiP", "space_group": "Pnma", "property": "dilute substitutional solute", "of": {"solute": "Al"}, "method": {"name": "r²SCAN supercell, relaxed in a fixed cell and corrected for its strain", "program": "dft", "known_error": "In pure non-magnetic metals, plain r²SCAN missed 22 measured heats of solution by 0.13 eV on average and up to 0.5, 32 changes of volume by 0.6 Å³ and up to 3.8, with transition metals' the worst, and 18 bindings with a vacancy by 0.07 eV and up to 0.2, and all three heats at saturation were 0.3 to 0.7 eV too high; no compound was checked; no magnet was checked in this functional."}, "notes": ["One atom of Al took the place of one of P or Cr or Ni in a ferromagnetic supercell of 72 atoms that repeats every 9.7 Å, and the atoms were relaxed in the fixed cell. Each of three unlike sites was calculated.", "The remaining notes are on the crystal's structure and ground state.", "r²SCAN can give a metal moments that are too large, or that the real one lacks, and can choose the wrong order.", "r²SCAN's large moments on Cr made several metals' volumes over 5% too large in our tests."], "structure": {"cell": {"a": 5.942, "b": 3.519, "c": 6.795}, "sites": [["Cr", "4c", 0.0319, 0.25, 0.1711], ["Ni", "4c", 0.138, 0.25, 0.5629], ["P", "4c", 0.2581, 0.25, 0.8729]], "relaxed_in": "r²SCAN", "starting_structure": "a calculated one from the Materials Project"}, "values": {"replaces": "P", "heat_of_solution_from_its_element_eV": -0.16, "chemical_potential_of_the_replaced_atom_for_that_heat_from_its_element_eV": -1.84, "replaces_at_saturation": "Cr", "heat_of_solution_at_saturation_eV": 1.15, "change_of_volume_Å3_per_solute_atom": 2.3}, "ground_state": {"method": "r²SCAN", "program": "dft", "energy_above_hull_meV_per_atom": 0, "magnetic_order": "ferromagnetic"}, "notes_on_the_results": {"notes": ["Its heat of solution on P is −0.16 eV, counted from fcc Al (space group Fm-3m), so dissolving it gives off heat. That is for the growth of the host that favours the solute most, with a chemical potential, counted from the element at 0 K, of −1.84 eV for P, in equilibrium with elemental Cr and elemental Ni. The heat would be 0.15 eV on Cr and 1.38 eV on Ni, in the growth that favours each. So those differences needn't be site preferences. The Al prefers the site of P to that of Cr by 1.17 eV where the host is grown poorest in P, the site of Cr to that of P by 1.22 eV where it is poorest in Cr, and the site of Cr to that of Ni by 1.21 eV where it is poorest in Ni. At saturation the heat on Cr is 1.15 eV, with chemical potentials, counted from the elements at 0 K, of −0.87 eV for Al and −0.74 eV for Cr, in equilibrium with solid Ni₂P from Alexandria, solid NiAl from the Materials Project and solid AlP from the Materials Project. That heat depends on how stable solid Ni₂P really is, for which only a predicted structure was used. The higher the heat at saturation, the less dissolves.", "With the Al on P, relaxing moves the nearest atoms: 4 Ni by 0.08 Å outwards; 5 Cr by 0.06 Å outwards on average. The Al ends 0.03 Å off the site, and as nearest neighbours has 4 Ni at 2.33 to 2.36 Å and 5 Cr at 2.52 to 2.60 Å. By the cell's stress and the host's bulk modulus, each atom of Al would swell the crystal by 2.3 Å³, or 19% of a mean atom's volume. The Al has next to no moment. It changes the crystal's net moment by −0.79 μB.", "On Cr the Al would change the volume by +2.1 Å³, and has 5 P at 2.51 to 2.61 Å, 6 Ni at 2.65 to 2.80 Å and 2 Cr at 2.91 Å. On Ni it would change the volume by +5.2 Å³, and has 4 P at 2.35 to 2.42 Å, 2 Ni at 2.48 Å and 6 Cr at 2.71 to 2.79 Å.", "No site between the atoms was calculated. Each cell was relaxed again after the Al had been pushed 0.3 Å off its place, so that no symmetry could hold it. That gained no more than 0.02 eV. A lower form may still have been missed. Zero-point motion and the entropy of vibrations are left out."]}, "run_times": {"this_property": ["Choice of a supercell: 2 s on 16 vCPUs (AMD EPYC).", "r²SCAN single point, 6 runs (spin-polarised): from 85 s (12 atoms, 1,080 k-points) to 13 min (72 atoms, 180 k-points) on 16 vCPUs (AMD EPYC), summing to 39 min.", "r²SCAN relaxation in a fixed cell, 9 runs (72 atoms, 24 k-points, spin-polarised): from 2.5 min to 4.2 min (both of those: 4 steps) on 16 vCPUs, summing to 29 min.", "Together these used 18 vCPU-hours.", "Its runs, timed or not, include those on the perfect crystal, but not any shared ones behind its elements' energies and its competing phases."]}}